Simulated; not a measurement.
{"formula": "CrGa", "space_group": "R-3m", "property": "surface energy and work function", "of": {"face": "(1 0 -1 1)", "terminations": ["2 Ga, with CrGa2 at 0.25 Å beneath it as cut", "Cr, with Cr2Ga at 1.30 Å beneath it as cut"]}, "method": {"name": "r²SCAN on a slab", "program": "dft", "known_error": "In our r²SCAN tests on four faces of Fe and Ni, work functions were 0.25 to 1.0 eV too low, and Fe's mean surface energy matched measurement; other magnets' are untested."}, "notes": ["The slab was started in the crystal's magnetic order, and no other was tried at the face.", "The surface stress is rough: in our test on one face of a metal, it went from 0.8 to 1.9 N/m with the mesh and the thickness.", "The moments are sizes, for each element's outermost atoms, however deep those lie. Each is within a sphere whose radius is about 0.4 of its atom's shortest bond, so a change in that bond at the face changes the value by that alone.", "The cut breaks 31.9 Cr–Ga (2.58 to 2.78 Å), 13.4 Ga–Ga (2.86 to 3.27 Å) and 5.0 Cr–Cr (2.62 Å) bonds per nm², for the two new faces together.", "The slab's two sides differ, so its energy and stress are their means, and any pair of numbers is in the order of the terminations.", "The slab is bare and stoichiometric. A learned potential (PET-OMat) chose its cut and starting positions, from which r²SCAN relaxed it, with its middle held. A reconstruction may have been missed, and no other thickness was tried.", "The remaining notes are on the crystal's structure and ground state.", "A real form can lie above another if it is made at high pressure or temperature. DFT can also misrank two forms, as r²SCAN puts rutile above anatase, and hcp Co above bcc.", "r²SCAN puts the magnetic metals Cr, Fe and Co too low in energy beside many of their compounds, so one that has been made can seem unstable, most of all where that element is among its competing phases.", "r²SCAN can give a metal moments that are too large, or that the real one lacks, and can choose the wrong order.", "r²SCAN's large moments on Cr made several metals' volumes over 5% too large in our tests."], "values": {"mean_surface_energy_J_per_m2": 1.43, "work_function_eV": [4.52, 3.89], "mean_tensile_surface_stress_averaged_over_directions_N_per_m": 1.6, "outer_atoms_move_out_from_slab_middle_A": [{"Ga": 0.01}, {"Cr": -0.01}], "moment_within_spheres_of_topmost_atoms_μB": [{"Cr": 3.3}, {"Cr": 3.72}], "their_moment_within_spheres_in_the_crystal_μB": [{"Cr": 2.56}, {"Cr": 3.03}]}, "structure": {"cell": {"a": 12.985, "c": 7.963}, "sites": [["Cr", "3a", 0, 0, 0], ["Cr", "18h", 0.0744, 0.9256, 0.2527], ["Cr", "18h", 0.1196, 0.8804, 0.5779], ["Ga", "3b", 0, 0, 0.5], ["Ga", "18f", 0.3814, 0, 0], ["Ga", "18h", 0.115, 0.885, 0.9229]], "relaxed_in": "r²SCAN", "starting_structure": "a calculated one from the Materials Project", "slab": {"atoms": 52, "thickness_A": 13.0, "surface_cell": {"a": 7.95, "b": 7.95, "gamma": 109.4}}}, "ground_state": {"method": "r²SCAN", "program": "dft", "energy_above_hull_meV_per_atom": 59, "magnetic_order": "ferrimagnetic"}, "notes_on_the_results": {"notes": ["Another cut of this face gives 1.33 J/m², as the mean of its two sides.", "The remaining notes are on the crystal's structure and ground state.", "The crystal lies 59 meV per atom above another structure of this formula, one built by analogy with a form of MnGa, in space group P4/mmm."]}, "run_times": {"this_property": ["The learned potential PET-OMat, first guess at the structure, which DFT may not use (26 atoms): 8 s on 4 vCPUs (Intel Xeon).", "The learned potential PET-OMat, screening and relaxations of candidate slabs, 3 runs (at most 96 atoms): from 52 s (1 face) to 2.2 min (6 faces) on 16 vCPUs, summing to 4.3 min.", "r²SCAN relaxation in a fixed cell, 5 runs (spin-polarised, cell with vacuum): from 2.0 min (52 atoms, 25 k-points, 5 steps) to 8.8 min (78 atoms, 16 k-points, 6 steps) on 16 vCPUs (AMD EPYC), summing to 21 min.", "r²SCAN single point, 8 runs (spin-polarised): from 90 s (26 atoms, 490 k-points) to 5.2 min (78 atoms, 36 k-points, cell with vacuum) on 16 vCPUs, summing to 24 min.", "Together these used 13 vCPU-hours.", "These runs were for 5 cuts of its faces together."]}}